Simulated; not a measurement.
{"formula": "NbVAl2", "space_group": "I4/mmm", "property": "magnetic ground state among collinear orders", "method": {"name": "r²SCAN", "program": "dft", "known_error": "On metals of V to Ni other than oxides and halides in our tests, it told rightly whether a magnet has a net moment or is an antiferromagnet in 82 of 96, made strong magnets' net moments 14% too large on average, and gave moments to 13 of 22 that have no magnetic order. Its competing phases and elements may have used any of our builds. Put on one zero, their energies agreed within 0.13 meV per atom in nine of ten, but about one magnetic run in fifty ended in another state."}, "notes": ["The moments are spins alone, and a site's is that within a sphere whose radius is about 0.4 of its atom's shortest bond.", "Plain r²SCAN's moments in the antiferromagnetic metals that we tested were about right where the measured ones are large, but 1 to 2 μB too high where those are about 2 μB or less. Plain r²SCAN also gives moments, small or large, to many metals that have no magnetic order."], "caution": "Some of these results are doubtful; see the notes after them.", "structure": {"cell": {"a": 3.87, "c": 8.285}, "sites": [["Nb", "2a", 0, 0, 0], ["V", "2b", 0, 0, 0.5], ["Al", "4d", 0, 0.5, 0.25]], "relaxed_in": "r²SCAN", "starting_structure": "a calculated one from the Alexandria database"}, "values": {"magnetic_order": "antiferromagnetic", "kind_of_order_is_decided_in_this_method": true, "net_moment_μB_per_formula_unit": 0.0, "site_moments_μB": {"Nb": [0.08, -0.08], "V": [0.82, -0.82]}, "list_of_orders": [{"order": "the ground state's order (spins opposed in all of the V–V pairs at 3.86 Å)", "energy_meV_per_magnetic_atom": -14.1}, {"order": "no moments", "energy_meV_per_magnetic_atom": 0}]}, "ground_state": {"method": "r²SCAN", "program": "dft", "energy_above_hull_meV_per_atom": 99}, "notes_on_the_results": {"notes": ["By their coarse meshes of k-points, the list's energies can be several meV off.", "Spins are opposed in all of the V–V pairs at 3.87 Å and in half at 4.96 Å. The spins form alternating (110) layers, 2.7 Å apart. Only some starts reach its moments, and DFT often gives such a metal moments that the real one lacks, so this one's may not be real.", "This is the lowest state found from seven collinear starts. The list's distances and energies, per V, are from rougher runs with fewer k-points, on the structure relaxed from parallel spins. With the two compared states relaxed and with the full k-points, this state lies 16.9 meV per V below the state without moments."]}}